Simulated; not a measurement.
{"conductor": "WSi2 (C11b)", "space_group": "I4/mmm (139)", "shape": "a free-standing (110) film", "atoms_in_the_bare_cut's_repeat": "W10Si20", "nominal_thickness_nm_at_r²SCAN's_lattice": 2.27, "series": ["The (110) films of WSi2 (C11b)"], "about": "The ballistic conductance counts the channels that are open along the current, with the atoms at rest. It's the most that this perfect periodic structure could pass, with ideal contacts, and isn't a resistivity: a real line conducts far less once it's longer than a mean free path, and roughness can scatter its surface's states most.", "method": "Plane-wave PAW DFT in VASP, in r²SCAN, PBEsol, RPBE and PBEsol+SOC, at 450 eV, with the datasets Si and W_sv, about 15 Å of vacuum and no dipole correction. The structure is r²SCAN's, and in PBEsol and RPBE it's scaled evenly to that method's own bulk volume, without being relaxed again. PBEsol+SOC adds spin–orbit coupling to PBEsol's converged potential, without further self-consistency. The self-consistent run, which gives the work function, has a Gaussian smearing of 0.06 eV, and k-points that span 60 Å or more. In its fixed potential we took the bands and their slopes at 628 k-points in r²SCAN, on a mesh that is 2 times as fine near the Fermi level. Our own script then continued each level linearly across its cell of that mesh, found the chemical potential at 300 K, and averaged the number of open channels over the electrons' energies. The bulk's values are calculated likewise, along the same direction. The nominal thickness is that of a layer that holds the conductor's atoms at the bulk's mean volume for an atom. The excess energy is at 0 K, over as much of the bulk crystal as its atoms make. 1 fΩ m² is 10⁻¹⁵ Ω m², and one quantum is 77.5 µS.", "structure_found_by": "It's a flat cut through the crystal. It keeps r²SCAN's bulk lattice along its plane, in the shortest repeat. PBEsol relaxed all its atoms, both as cut and from a shaken start with no symmetry. The shaken one ended no lower, to within 9 meV, so r²SCAN then relaxed the other. Longer repeats and other packings weren't searched, so it needn't be the lowest form, and a real film might reconstruct or break up. r²SCAN's relaxation has 0.1 eV of smearing, and k-points that span 40 Å or more. With those it also tried a start with parallel moments and one with mixed signs. No moment of 0.1 μB stayed that lowers the cell by 3 meV, so the final runs start with no spin.", "tests": "Our sums gave free electrons' exact conductance within 1% in one, two and three dimensions, but they can miscount at a node or a small gap, usually upwards, unless the mesh there is very fine. Several metals' bulk conductances are within about 1% of those that a second code, our DFT code, gave by another method, and CoSi's and CuAl2's within 3%. A finer mesh moved most tested bulks' by at most about 1%. In seven films, of Cu, Ru, Mo, NiAl, MoP, CoSi and NbAs, a cutoff of 600 eV, 5 Å more vacuum, denser k-points or a finer mesh for the bands moved r²SCAN's conductance by at most 1.1%, its excess energy by 0.4% and its work function by 0.03 eV (0.7%). ", "lab_check": "The conductance hasn't been checked against measurements. The work functions missed our check, on 24 clean faces of ten elements, in films of 1.5 nm or more, against Derry, Kern and Worth's recommended values (as arXiv:1902.07811 quotes them). On average r²SCAN's were 0.28 eV (5.9%) off, PBEsol's 0.20 eV (4.2%) and RPBE's 0.41 eV (8.7%), mostly too low, where our mark was 5%. Their changes between faces were 38 to 43% off, against a mark of 35%, though about 89% had the right sign.", "results": {"r²SCAN": {"ballistic_conductance_along": {"[1-1-1]": {"in_quanta_of_2e2_over_h_per_nm_of_width": 7.66, "per_area_of_the_cross_section_per_fOhm_m2": 0.261, "the_bulk's_per_fOhm_m2": 0.152, "over_the_bulk's": 1.71, "quanta_with_the_chemical_potential_shifted_by_eV": {"-0.2": 9.58, "-0.1": 7.46, "+0.1": 8.03, "+0.2": 7.78}, "conductivity_over_the_bulk's_if_all_states_had_one_lifetime": 0.882}, "[1-10]": {"in_quanta_of_2e2_over_h_per_nm_of_width": 8.12, "per_area_of_the_cross_section_per_fOhm_m2": 0.277, "the_bulk's_per_fOhm_m2": 0.131, "over_the_bulk's": 2.11, "quanta_with_the_chemical_potential_shifted_by_eV": {"-0.2": 7.94, "-0.1": 6.12, "+0.1": 9.71, "+0.2": 9.94}, "conductivity_over_the_bulk's_if_all_states_had_one_lifetime": 1.06}}, "density_of_states_at_the_chemical_potential_per_eV_and_atom_of_the_conductor": 0.273, "the_bulk's_density_of_states": 0.0638, "work_function_eV": 4.17, "excess_energy_eV_per_atom": 0.179, "excess_energy_per_nominal_surface_J_m2": 2.43}, "PBEsol": {"lengths_scaled_by": 0.9988, "ballistic_conductance_along": {"[1-1-1]": {"in_quanta_of_2e2_over_h_per_nm_of_width": 9.25, "per_area_of_the_cross_section_per_fOhm_m2": 0.316, "the_bulk's_per_fOhm_m2": 0.168, "over_the_bulk's": 1.88, "quanta_with_the_chemical_potential_shifted_by_eV": {"-0.2": 11.1, "-0.1": 9.24, "+0.1": 9.18, "+0.2": 8.58}, "conductivity_over_the_bulk's_if_all_states_had_one_lifetime": 0.983}, "[1-10]": {"in_quanta_of_2e2_over_h_per_nm_of_width": 10.1, "per_area_of_the_cross_section_per_fOhm_m2": 0.345, "the_bulk's_per_fOhm_m2": 0.138, "over_the_bulk's": 2.51, "quanta_with_the_chemical_potential_shifted_by_eV": {"-0.2": 9.3, "-0.1": 8.42, "+0.1": 10.9, "+0.2": 10.6}, "conductivity_over_the_bulk's_if_all_states_had_one_lifetime": 1.4}}, "density_of_states_at_the_chemical_potential_per_eV_and_atom_of_the_conductor": 0.315, "the_bulk's_density_of_states": 0.073, "work_function_eV": 4.36, "excess_energy_eV_per_atom": 0.188, "excess_energy_per_nominal_surface_J_m2": 2.56}, "RPBE": {"lengths_scaled_by": 1.0097, "ballistic_conductance_along": {"[1-1-1]": {"in_quanta_of_2e2_over_h_per_nm_of_width": 8.86, "per_area_of_the_cross_section_per_fOhm_m2": 0.299, "the_bulk's_per_fOhm_m2": 0.159, "over_the_bulk's": 1.88, "quanta_with_the_chemical_potential_shifted_by_eV": {"-0.2": 11.0, "-0.1": 9.03, "+0.1": 8.98, "+0.2": 8.48}, "conductivity_over_the_bulk's_if_all_states_had_one_lifetime": 0.941}, "[1-10]": {"in_quanta_of_2e2_over_h_per_nm_of_width": 9.3, "per_area_of_the_cross_section_per_fOhm_m2": 0.314, "the_bulk's_per_fOhm_m2": 0.133, "over_the_bulk's": 2.36, "quanta_with_the_chemical_potential_shifted_by_eV": {"-0.2": 9.41, "-0.1": 7.94, "+0.1": 9.93, "+0.2": 9.65}, "conductivity_over_the_bulk's_if_all_states_had_one_lifetime": 1.2}}, "density_of_states_at_the_chemical_potential_per_eV_and_atom_of_the_conductor": 0.334, "the_bulk's_density_of_states": 0.0739, "work_function_eV": 4.14, "excess_energy_eV_per_atom": 0.16, "excess_energy_per_nominal_surface_J_m2": 2.13}, "PBEsol+SOC": {"lengths_scaled_by": 0.9988, "ballistic_conductance_along": {"[1-1-1]": {"in_quanta_of_2e2_over_h_per_nm_of_width": 8.1, "per_area_of_the_cross_section_per_fOhm_m2": 0.277, "the_bulk's_per_fOhm_m2": 0.164, "over_the_bulk's": 1.69, "quanta_with_the_chemical_potential_shifted_by_eV": {"-0.2": 10.5, "-0.1": 8.0, "+0.1": 7.99, "+0.2": 8.06}, "conductivity_over_the_bulk's_if_all_states_had_one_lifetime": 0.796}, "[1-10]": {"in_quanta_of_2e2_over_h_per_nm_of_width": 8.83, "per_area_of_the_cross_section_per_fOhm_m2": 0.302, "the_bulk's_per_fOhm_m2": 0.132, "over_the_bulk's": 2.28, "quanta_with_the_chemical_potential_shifted_by_eV": {"-0.2": 8.78, "-0.1": 7.74, "+0.1": 9.66, "+0.2": 9.58}, "conductivity_over_the_bulk's_if_all_states_had_one_lifetime": 1.09}}, "density_of_states_at_the_chemical_potential_per_eV_and_atom_of_the_conductor": 0.317, "the_bulk's_density_of_states": 0.073}}, "agreement_on_the_conductance_per_area": {"[1-1-1]": {"range_across_methods_as_percent_of_their_mean": 19, "it_is": "above the bulk's in every method"}, "[1-10]": {"range_across_methods_as_percent_of_their_mean": 22, "it_is": "above the bulk's in every method"}}, "inside_the_film": {"about": "In r²SCAN. The shares of the conductance along [1-1-1] weigh each state by its projections on the atoms' spheres, which favour d orbitals.", "layers": 10, "spacings_of_the_top_layers_in_the_bulk_and_here_A": [[2.273, 2.248], [2.273, 2.276], [2.273, 2.271]], "percent_of_the_conductance_by_layer_from_the_top": [["WSi2", 27.3], ["WSi2", 7.5], ["WSi2", 6.0], ["WSi2", 5.0], ["WSi2", 4.1], ["WSi2", 4.1], ["WSi2", 5.0], ["WSi2", 6.0], ["WSi2", 7.5], ["WSi2", 27.3]]}, "structure_in_r²SCAN": {"repeat_A": [[4.5148, 0.0, 0.0], [2.227, 3.9273, 0.0]], "currents'_directions": {"[1-1-1]": [1.0, 0.0, 0.0], "[1-10]": [0.503, -0.864, 0.0]}, "atoms_A": [["Si", 1.089, 0.634, 7.496], ["Si", 5.653, 3.293, 7.496], ["W", 3.371, 1.964, 7.647], ["Si", 4.488, 2.614, 9.776], ["Si", 2.254, 1.313, 9.776], ["W", 0.0, 0.0, 9.829], ["Si", 1.121, 0.653, 12.064], ["Si", 5.621, 3.274, 12.064], ["W", 3.371, 1.964, 12.08], ["Si", 4.488, 2.614, 14.338], ["Si", 2.254, 1.313, 14.338], ["W", 0.0, 0.0, 14.344], ["Si", 1.116, 0.65, 16.613], ["Si", 5.626, 3.277, 16.613], ["W", 3.371, 1.964, 16.614], ["Si", 4.487, 2.614, 18.887], ["Si", 2.255, 1.314, 18.887], ["W", 0.0, 0.0, 18.886], ["Si", 1.117, 0.651, 21.162], ["Si", 5.625, 3.277, 21.162], ["W", 3.371, 1.964, 21.156], ["Si", 4.492, 2.617, 23.436], ["Si", 2.25, 1.311, 23.436], ["W", 0.0, 0.0, 23.42], ["Si", 1.117, 0.651, 25.724], ["Si", 5.625, 3.277, 25.724], ["W", 3.371, 1.964, 25.671], ["Si", 4.46, 2.598, 28.004], ["Si", 2.282, 1.329, 28.004], ["W", 0.0, 0.0, 27.853]]}, "run_times": ["r²SCAN relaxation of a bulk crystal, in VASP, 2 runs (3 atoms): 59 to 133 s each on 16 vCPUs (AMD EPYC, Intel Xeon).", "r²SCAN bands of a bulk crystal, in VASP (3 atoms): 1,541 s on 32 vCPUs (Intel Xeon).", "PBEsol relaxation of a bulk crystal, in VASP, 2 runs (3 atoms): 16 to 63 s each on 16 vCPUs (AMD EPYC, Intel Xeon).", "PBEsol bands of a bulk crystal, in VASP (3 atoms): 377 s on 32 vCPUs (Intel Xeon).", "RPBE relaxation of a bulk crystal, in VASP, 2 runs (3 atoms): 25 to 100 s each on 16 vCPUs (AMD EPYC, Intel Xeon).", "RPBE bands of a bulk crystal, in VASP (3 atoms): 729 s on 32 vCPUs (AMD EPYC).", "PBEsol bands with spin–orbit coupling of a bulk crystal, in VASP (3 atoms): 2,118 s on 32 vCPUs (Intel Xeon).", "PBEsol relaxation of a film, in VASP, 2 runs (30 atoms): 744 to 1,394 s each on 32 vCPUs (AMD EPYC, Intel Xeon).", "r²SCAN relaxation of a film, in VASP (30 atoms): 1,709 s on 32 vCPUs (AMD EPYC).", "r²SCAN single point of a film, in VASP, 2 runs (30 atoms): 2,334 to 25,284 s each on 32 vCPUs (AMD EPYC).", "r²SCAN bands of a film, in VASP (30 atoms): 17,111 s on 32 vCPUs (AMD EPYC).", "r²SCAN single point of a bulk crystal, in VASP (3 atoms): 194 s on 16 vCPUs (AMD EPYC).", "PBEsol bands of a film, in VASP (30 atoms): 11,624 s on 32 vCPUs (Intel Xeon).", "PBEsol single point of a bulk crystal, in VASP (3 atoms): 129 s on 16 vCPUs (Intel Xeon).", "RPBE bands of a film, in VASP (30 atoms): 2,400 s on 32 vCPUs (AMD EPYC).", "RPBE single point of a bulk crystal, in VASP (3 atoms): 82 s on 16 vCPUs (Intel Xeon).", "PBEsol bands with spin–orbit coupling of a film, in VASP (30 atoms): 8,118 s on 32 vCPUs (Intel Xeon)."]}